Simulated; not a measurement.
{"formula": "Li4BiNiO6", "space_group": "C2", "property": "band gap and magnetic moments under pressure", "method": {"name": "r²SCAN+U (U = 2.4 eV on Ni), from cells of slightly less and more volume with the shape and atoms relaxed, at 0 K", "program": "dft", "known_error": "In our tests of r²SCAN on nine mostly stiff crystals without moments, the gap's dE/d ln V was on average 1.0 eV from the measured one and its dE/dP 7 meV per GPa, though a soft crystal's error per GPa can be many times that, and those tests say nothing of a magnet's slopes."}, "notes": ["The slopes leave out spin–orbit coupling, which can change them.", "The remaining notes are on the crystal's structure and ground state.", "In our tests on oxides, the gap in r²SCAN with a U missed measured ones by 0.5 eV on average, and was about as often too wide as too narrow.", "r²SCAN+U can choose the wrong magnetic order, or give one to a crystal that really has none."], "caution": "Some of these results are doubtful; see the notes after them.", "values": {"gap_slope_with_pressure_meV_per_GPa": null, "gap_slope_with_log_volume_eV": null, "least_direct_gap_slope_with_log_volume_eV": null, "log_moment_slope_with_log_volume": null, "hydrostatic_bulk_modulus_GPa": null}, "structure": {"cell": {"a": 5.133, "b": 9.134, "c": 5.103, "beta": 107.76}, "sites": [["Li", "2a", 0, 0, 0], ["Li", "2a", 0, 0.3136, 0], ["Li", "2a", 0, 0.6878, 0], ["Li", "2b", 0, 0.1636, 0.5], ["Bi", "2b", 0, 0.4997, 0.5], ["Ni", "2b", 0, 0.8293, 0.5], ["O", "4c", 0.2313, 0.8321, 0.277], ["O", "4c", 0.2328, 0.6664, 0.7418], ["O", "4c", 0.2428, 0.9802, 0.7416]], "relaxed_in": "r²SCAN+U (U = 2.4 eV on Ni)", "starting_structure": "a calculated one from the Open Quantum Materials Database"}, "ground_state": {"method": "r²SCAN+U", "program": "dft", "energy_above_hull_meV_per_atom": 6, "band_gap_eV": 0.81, "band_gap_with_spin_orbit_eV": 0.81, "magnetic_order": "antiferromagnetic", "kind_of_order_is_decided_in_this_method": false}, "notes_on_the_results": {"notes": ["Under pressure the cell has a strain that costs next to nothing, so no slope is given.", "A small strain leads to a lower energy, so the structure may be unstable, and these results are for it with its symmetry kept.", "The remaining notes are on the crystal's structure and ground state.", "The magnetic order is undecided, since the lowest states are too close to rank with confidence.", "The gap depends on the order: in r²SCAN+U and on the same k-points, another state, with a net moment of 1.0 μB per formula unit, has a gap that is 0.26 eV narrower."]}, "run_times": {"this_property": ["r²SCAN+U relaxation in a fixed cell, 7 runs (24 atoms, 196 k-points, spin-polarised): from 89 s (14 steps) to 7.7 min (17 steps) on 16 vCPUs, summing to 34 min."]}}